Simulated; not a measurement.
{"formula": "Ti2Co2In", "space_group": "Cmmm", "property": "magnetic ground state among collinear orders", "method": {"name": "r²SCAN", "program": "dft", "known_error": "On metals of V to Ni other than oxides and halides in our tests, it told rightly whether a magnet has a net moment or is an antiferromagnet in 82 of 96, made strong magnets' net moments 14% too large on average, and gave moments to 13 of 22 that have no magnetic order. Its competing phases and elements may have used any of our builds. Put on one zero, their energies agreed within 0.13 meV per atom in nine of ten, but about one magnetic run in fifty ended in another state."}, "notes": ["The moments are spins alone, and a site's is that within a sphere whose radius is about 0.4 of its atom's shortest bond.", "r²SCAN puts the magnetic metals Cr, Fe and Co too low in energy beside many of their compounds, so one that has been made can seem unstable, most of all where that element is among its competing phases.", "Plain r²SCAN's moments in the antiferromagnetic metals that we tested were about right where the measured ones are large, but 1 to 2 μB too high where those are about 2 μB or less. Plain r²SCAN also gives moments, small or large, to many metals that have no magnetic order."], "caution": "Some of these results are doubtful; see the notes after them.", "values": {"magnetic_order": "antiferromagnetic", "kind_of_order_is_decided_in_this_method": true, "net_moment_μB_per_formula_unit": 0.0, "site_moments_μB": {"Ti": [0.13, -0.13], "Co": [0.76, -0.76]}, "list_of_orders": [{"order": "the ground state's order (spins opposed in all of the Co–Co pairs at 2.52 Å and none at 5.11 Å)", "energy_meV_per_magnetic_atom": -8.2}, {"order": "spins opposed in half of the Co–Co pairs at 2.52 Å and none at 5.11 Å", "energy_meV_per_magnetic_atom": -0.8}, {"order": "spins opposed in all of the Co–Ti pairs at 2.48 Å, all of the Co–Co pairs at 2.52 Å, all of the Ti–Ti pairs at 4.22 Å and all of the Co–Co pairs at 5.11 Å", "energy_meV_per_magnetic_atom": -0.3}, {"order": "parallel spins", "energy_meV_per_magnetic_atom": 0}]}, "structure": {"cell": {"a": 3.879, "b": 13.448, "c": 2.966}, "sites": [["Ti", "4i", 0, 0.1562, 0], ["Co", "4j", 0, 0.3098, 0.5], ["In", "2c", 0.5, 0, 0.5]], "relaxed_in": "r²SCAN", "starting_structure": "a calculated one from the Alexandria database"}, "ground_state": {"method": "r²SCAN", "program": "dft", "energy_above_hull_meV_per_atom": 118}, "notes_on_the_results": {"notes": ["By their coarse meshes of k-points, the list's energies can be several meV off.", "Another structure of this formula, one built by analogy with a form of Ti₂Ni₂In, in space group P4/mbm, lies 23 meV per atom below the crystal.", "Spins are opposed in all of the Co–Co pairs at 2.52 Å and in none at 2.97 Å. The spins form (010) layers 1.6 to 5.1 Å apart, two up and two down.", "This is the lowest state found from 26 collinear starts. The list's distances and energies, per Co, are from rougher runs with fewer k-points, on the structure relaxed from parallel spins. With the two compared states relaxed and with the full k-points, this state lies 9.3 meV per Co below parallel spins. The list leaves out further states, from −0.3 up."]}}